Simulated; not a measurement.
{"formula": "TiTa(PO4)3", "space_group": "R3c", "property": "Bader charges", "method": {"name": "r²SCAN, with Bader's analysis of the density", "program": "our DFT code", "known_error": "In our tests on over 100 crystals, our DFT code's and VASP's mean charges of an element differed by 0.01 e in the median, and by about 0.3 e at most, in perchlorates, where our DFT code's match a calculation with all the electrons."}, "notes": ["A Bader charge is not an oxidation state: in a salt it's usually smaller, and in an alloy it also counts how the atoms share the space.", "Our own script averages the atoms' charges, and gives any maximum of the density on a bond between two like atoms of a non-metal or metalloid to those atoms.", "The values leave out spin–orbit coupling.", "The remaining notes are on the crystal's structure and ground state.", "In a wide-gap oxide of Ti, V, Nb, Ta, Mo or W, the gap in r²SCAN is typically 0 to 15% below the measured edge of absorption, by our tests."], "values": {"mean_charges_e": {"Ti": 2.5, "Ta": 3.18, "P": 3.93, "O": -1.46}, "mean_basin_volumes_Å3": {"Ti": 6.7, "Ta": 8.9, "P": 2.8, "O": 16.3}}, "structure": {"cell": {"a": 8.615, "c": 22.071}, "sites": [["Ti", "6a", 0, 0, 0.002], ["Ta", "6a", 0, 0, 0.2195], ["P", "18b", 0.0071, 0.2853, 0.1095], ["O", "18b", 0.0341, 0.1984, 0.054], ["O", "18b", 0.0286, 0.2011, 0.7679], ["O", "18b", 0.1656, 0.4698, 0.8327], ["O", "18b", 0.1692, 0.4693, 0.1195]], "relaxed_in": "r²SCAN", "starting_structure": "a calculated one from the Materials Project"}, "ground_state": {"method": "r²SCAN", "program": "our DFT code", "energy_above_hull_meV_per_atom": 0, "magnetic_order": "none"}, "notes_on_the_results": {"notes": ["The basins leave out 7% of the cell, where the density is under 0.001 electrons per bohr³."]}, "run_times": {"this_property": ["Our DFT code, r²SCAN single point with Bader charges (34 atoms, 108 k-points): 27 s on 16 vCPUs (AMD EPYC)."]}}